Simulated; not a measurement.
{"formula": "C32H20Br4N6NiS4", "space_group": "P-1", "property": "electric field gradients and quadrupole couplings", "method": {"name": "r²SCAN+rVV10", "program": "our DFT code", "known_error": "In our tests on 74 crystals, 83 quadrupole couplings of various elements lay typically 10% from the measured ones, and within 25% four times in five, though small ones can be far off."}, "notes": ["The gradients are for atoms at rest. Vzz is the tensor's principal value of largest size. A coupling is the size of eQVzz/h, for the isotope's tabulated quadrupole moment Q (Stone, IAEA, INDC(NDS)-0833, 2021). A site's number counts its element's sites in the structure's order.", "The gradient at Ni is less sure than the known error says. In our repeats of gradients over 0.3 × 10²¹ V/m² that passed our other checks, our DFT code's and VASP's sizes differed by over a quarter at 17 of 48 sites of Ni and 12 of 44 of Ir, against 4% of all others.", "Our tests had no ²H, and no ¹⁴N in a molecule. Where water or a CH₃, NH₃ or NH₄ group turns, a measured coupling is an average, and can be far smaller."], "caution": "Some of these results are doubtful; see the notes after them.", "values": {"sites": {"Ni": {"Vzz_1e21_V_per_m2": -15.0, "asymmetry": 0.67, "isotope": "61Ni", "quadrupole_coupling_size_MHz": 58.9, "highest_NQR_line_MHz": 31.6}, "C1": {"Vzz_1e21_V_per_m2": 1.05, "asymmetry": 0.24}, "C2": {"Vzz_1e21_V_per_m2": 0.85, "asymmetry": 0.87}, "C3": {"Vzz_1e21_V_per_m2": 3.4, "asymmetry": 0.21}, "C4": {"Vzz_1e21_V_per_m2": -3.71, "asymmetry": 0.1}, "C5": {"Vzz_1e21_V_per_m2": -3.55, "asymmetry": 0.09}, "C6": {"Vzz_1e21_V_per_m2": 4.41, "asymmetry": 0.08}, "C7": {"Vzz_1e21_V_per_m2": -3.6, "asymmetry": 0.64}, "C8": {"Vzz_1e21_V_per_m2": -3.23, "asymmetry": 0.4}, "C9": {"Vzz_1e21_V_per_m2": 3.12, "asymmetry": 0.15}, "C10": {"Vzz_1e21_V_per_m2": 2.51, "asymmetry": 0.22}, "C11": {"Vzz_1e21_V_per_m2": 2.22, "asymmetry": 0.19}, "C12": {"Vzz_1e21_V_per_m2": -3.33, "asymmetry": 0.57}, "C13": {"Vzz_1e21_V_per_m2": 2.15, "asymmetry": 0.72}, "C14": {"Vzz_1e21_V_per_m2": -3.4, "asymmetry": 0.61}, "C15": {"Vzz_1e21_V_per_m2": 4.18, "asymmetry": 0.38}, "C16": {"Vzz_1e21_V_per_m2": 2.52, "asymmetry": 0.21}, "N1": {"Vzz_1e21_V_per_m2": -7.03, "asymmetry": 0.34, "isotope": "14N", "quadrupole_coupling_size_MHz": 3.47, "highest_NQR_line_MHz": 2.9}, "N2": {"Vzz_1e21_V_per_m2": -7.58, "asymmetry": 0.23, "isotope": "14N", "quadrupole_coupling_size_MHz": 3.75, "highest_NQR_line_MHz": 3.03}, "N3": {"Vzz_1e21_V_per_m2": -1.9, "asymmetry": 0.13, "isotope": "14N", "quadrupole_coupling_size_MHz": 0.939, "highest_NQR_line_MHz": 0.734}, "H1": {"Vzz_1e21_V_per_m2": 2.82, "asymmetry": 0.05, "isotope": "2H", "quadrupole_coupling_size_MHz": 0.195, "highest_NQR_line_MHz": 0.148}, "H2": {"Vzz_1e21_V_per_m2": 2.82, "asymmetry": 0.03, "isotope": "2H", "quadrupole_coupling_size_MHz": 0.195, "highest_NQR_line_MHz": 0.148}, "H3": {"Vzz_1e21_V_per_m2": 2.65, "asymmetry": 0.09, "isotope": "2H", "quadrupole_coupling_size_MHz": 0.183, "highest_NQR_line_MHz": 0.141}, "H4": {"Vzz_1e21_V_per_m2": 2.74, "asymmetry": 0.09, "isotope": "2H", "quadrupole_coupling_size_MHz": 0.189, "highest_NQR_line_MHz": 0.146}, "H5": {"Vzz_1e21_V_per_m2": 2.93, "asymmetry": 0.07, "isotope": "2H", "quadrupole_coupling_size_MHz": 0.202, "highest_NQR_line_MHz": 0.155}, "H6": {"Vzz_1e21_V_per_m2": 2.9, "asymmetry": 0.05, "isotope": "2H", "quadrupole_coupling_size_MHz": 0.2, "highest_NQR_line_MHz": 0.153}, "H7": {"Vzz_1e21_V_per_m2": 2.77, "asymmetry": 0.08, "isotope": "2H", "quadrupole_coupling_size_MHz": 0.192, "highest_NQR_line_MHz": 0.147}, "H8": {"Vzz_1e21_V_per_m2": 2.6, "asymmetry": 0.07, "isotope": "2H", "quadrupole_coupling_size_MHz": 0.18, "highest_NQR_line_MHz": 0.138}, "H9": {"Vzz_1e21_V_per_m2": 2.61, "asymmetry": 0.07, "isotope": "2H", "quadrupole_coupling_size_MHz": 0.18, "highest_NQR_line_MHz": 0.138}, "H10": {"Vzz_1e21_V_per_m2": 2.66, "asymmetry": 0.11, "isotope": "2H", "quadrupole_coupling_size_MHz": 0.184, "highest_NQR_line_MHz": 0.142}, "S1": {"Vzz_1e21_V_per_m2": 18.8, "asymmetry": 0.18, "isotope": "33S", "quadrupole_coupling_size_MHz": 31.5, "highest_NQR_line_MHz": 15.8}, "S2": {"Vzz_1e21_V_per_m2": 19.0, "asymmetry": 0.2, "isotope": "33S", "quadrupole_coupling_size_MHz": 31.8, "highest_NQR_line_MHz": 16.0}, "Br1": {"Vzz_1e21_V_per_m2": 76.5, "asymmetry": 0.08, "Vzz_axis": "towards a neighbouring C", "isotope": "79Br", "quadrupole_coupling_size_MHz": 571, "highest_NQR_line_MHz": 286}, "Br2": {"Vzz_1e21_V_per_m2": 75.0, "asymmetry": 0.12, "Vzz_axis": "towards a neighbouring C", "isotope": "79Br", "quadrupole_coupling_size_MHz": 559, "highest_NQR_line_MHz": 280}}}, "structure": {"cell": {"a": 8.728, "b": 9.212, "c": 10.813, "alpha": 76.27, "beta": 78.59, "gamma": 83.98}, "sites": [["Ni", "1a", 0, 0, 0], ["C", "2i", 0.0591, 0.1426, 0.7086], ["C", "2i", 0.0692, 0.9394, 0.2754], ["C", "2i", 0.1039, 0.6981, 0.7206], ["C", "2i", 0.1272, 0.2313, 0.5897], ["C", "2i", 0.145, 0.946, 0.3772], ["C", "2i", 0.1516, 0.6061, 0.6337], ["C", "2i", 0.2127, 0.7784, 0.7479], ["C", "2i", 0.2859, 0.4368, 0.0655], ["C", "2i", 0.308, 0.5988, 0.5748], ["C", "2i", 0.3416, 0.3518, 0.1734], ["C", "2i", 0.343, 0.4118, 0.9425], ["C", "2i", 0.4124, 0.6826, 0.6037], ["C", "2i", 0.4588, 0.2391, 0.1577], ["C", "2i", 0.4617, 0.3008, 0.9299], ["C", "2i", 0.479, 0.8526, 0.7256], ["C", "2i", 0.4791, 0.7866, 0.9647], ["N", "2i", 0.1881, 0.3091, 0.4955], ["N", "2i", 0.214, 0.955, 0.4563], ["N", "2i", 0.3634, 0.7692, 0.6899], ["H", "2i", -0.0165, 0.7092, 0.7684], ["H", "2i", 0.0682, 0.5416, 0.6112], ["H", "2i", 0.1832, 0.851, 0.8158], ["H", "2i", 0.2932, 0.3714, 0.2688], ["H", "2i", 0.2963, 0.4761, 0.8593], ["H", "2i", 0.3478, 0.5293, 0.5056], ["H", "2i", 0.3868, 0.873, 0.9781], ["H", "2i", 0.4187, 0.9569, 0.7448], ["H", "2i", 0.4275, 0.1223, 0.3581], ["H", "2i", 0.4643, 0.3156, 0.4391], ["S", "2i", 0.1471, 0.041, 0.1237], ["S", "2i", 0.1433, 0.1424, 0.8416], ["Br", "2i", 0.1291, 0.5934, 0.0858], ["Br", "2i", 0.4511, 0.7283, 0.2385]], "relaxed_in": "r²SCAN+rVV10", "starting_structure": "a measured one from the Crystallography Open Database"}, "ground_state": {"method": "r²SCAN+rVV10", "program": "our DFT code", "energy_above_hull_meV_per_atom": 355, "magnetic_order": "none"}, "notes_on_the_results": {"notes": ["By Löwdin's projections, Br1's p orbital along the axis of Vzz holds 1.18 electrons, and the two across it 1.94 each on average; Br2's p orbital along the axis of Vzz holds 1.20 electrons, and the two across it 1.94 each on average. These counts move charge from anions to cations, so they compare only between sites with like neighbours, and to about 0.03 electron. In our tests such counts followed large changes of a gradient, but not always those of about 10%.", "Where the asymmetry is near 1, Vzz's sign and axis say little.", "The remaining notes are on the crystal's structure and ground state.", "In our tests on crystals of molecules, so narrow a gap in r²SCAN+rVV10 was typically 40 to 50% narrower than HSE06's."]}, "run_times": {"this_property": ["Our DFT code, r²SCAN+rVV10 single point with electric field gradients (67 atoms, 48 k-points): 54 s on 16 vCPUs (Intel Xeon).", "Our DFT code, r²SCAN+rVV10 single point (67 atoms, 48 k-points): 75 s on 16 vCPUs (Intel Xeon).", "Together these used 34 vCPU-minutes."]}}